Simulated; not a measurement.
{"formula": "Tl2Ta2(HP5O16)(PO4)2", "space_group": "P2_1/m", "property": "relaxed structure and formation energy", "method": {"name": "r²SCAN", "program": "our DFT code", "known_error": "On oxides and halides in our tests, it missed measured formation enthalpies by 0.07 eV per atom and volumes by 1% on average. Its competing phases and elements may have used any of our builds. Put on one zero, their energies agreed within 0.13 meV per atom in nine of ten, but about one magnetic run in fifty ended in another state."}, "notes": ["The values with spin–orbit coupling rest on a further run, with no atom moved. All the others leave it out. In our tests on six compounds, our DFT code and VASP differed by 0.01 eV per atom on average in the coupling's effect on the formation energy.", "The hull is built from a list of measured and predicted phases of these elements, in the same method. Most of those were relaxed by a learned potential and then loosely by DFT, which in a few left the potential's cell as it was.", "In our tests the cohesive energies of 22 transition metals missed by 0.4 eV per atom on average, and a compound carries its elements' errors in proportion.", "Without spin–orbit coupling, which lowers free atoms of Tl, Pb, Bi and Po, the cohesive energy is too high.", "A label such as Tl1 counts that element's sites, in the structure's order.", "Our list of phases has no other structure of this formula, so none was compared.", "In a wide-gap oxide of Ti, V, Nb, Ta, Mo or W, the gap in r²SCAN is typically 0 to 15% below the measured edge of absorption, by our tests."], "structure": {"cell": {"a": 5.158, "b": 18.541, "c": 10.834, "beta": 95.78}, "sites": [["Tl", "2e", 0.1781, 0.25, 0.225], ["Tl", "2e", 0.7328, 0.25, 0.4788], ["Ta", "4f", 0.1943, 0.5237, 0.3043], ["H", "2e", 0.1789, 0.25, 0.7724], ["P", "2e", 0.6138, 0.25, 0.8297], ["P", "4f", 0.175, 0.6262, 0.0346], ["P", "4f", 0.2672, 0.0978, 0.5441], ["P", "4f", 0.3368, 0.5849, 0.7985], ["O", "2e", 0.3571, 0.25, 0.745], ["O", "2e", 0.8457, 0.25, 0.7608], ["O", "4f", 0.0203, 0.0936, 0.6151], ["O", "4f", 0.0624, 0.1598, 0.0243], ["O", "4f", 0.1155, 0.5343, 0.7451], ["O", "4f", 0.1459, 0.578, 0.1466], ["O", "4f", 0.2512, 0.0303, 0.4574], ["O", "4f", 0.2926, 0.1662, 0.4773], ["O", "4f", 0.3123, 0.6604, 0.7568], ["O", "4f", 0.3292, 0.5774, 0.9467], ["O", "4f", 0.3998, 0.6831, 0.0801], ["O", "4f", 0.4065, 0.0469, 0.2215], ["O", "4f", 0.4995, 0.0818, 0.6442]], "relaxed_in": "r²SCAN", "before_relaxation": {"source": "a calculated one from the Materials Project", "space_group": "P2_1/m", "cell": {"a": 5.244, "b": 18.764, "c": 10.938, "beta": 95.42}, "sites": [["Tl", "2e", 0.1937, 0.25, 0.2245], ["Tl", "2e", 0.7508, 0.25, 0.4831], ["Ta", "4f", 0.2013, 0.5238, 0.3052], ["H", "2e", 0.1925, 0.25, 0.7896], ["P", "2e", 0.6201, 0.25, 0.8325], ["P", "4f", 0.1717, 0.6259, 0.0345], ["P", "4f", 0.2652, 0.0979, 0.5445], ["P", "4f", 0.3247, 0.5844, 0.7972], ["O", "2e", 0.3595, 0.25, 0.753], ["O", "2e", 0.8442, 0.25, 0.7595], ["O", "4f", 0.0225, 0.0928, 0.6178], ["O", "4f", 0.0657, 0.1587, 0.0219], ["O", "4f", 0.0988, 0.5351, 0.7488], ["O", "4f", 0.1519, 0.5777, 0.1472], ["O", "4f", 0.2501, 0.0302, 0.4583], ["O", "4f", 0.2861, 0.1662, 0.477], ["O", "4f", 0.3015, 0.6596, 0.7548], ["O", "4f", 0.3256, 0.5777, 0.9458], ["O", "4f", 0.3931, 0.6836, 0.077], ["O", "4f", 0.4249, 0.0451, 0.2256], ["O", "4f", 0.4999, 0.0835, 0.6421]]}}, "values": {"formation_energy_eV_per_atom": -2.342, "energy_above_hull_meV_per_atom": 0, "cohesive_energy_eV_per_atom": 5.52, "band_gap_eV": 3.51, "gap_is_direct": false, "least_direct_gap_eV": 3.67, "density_g_per_cm3": 4.42, "volume_Å3_per_atom": 14.32, "magnetic_order": "none", "formation_energy_with_spin_orbit_eV_per_atom": -2.33, "band_gap_with_spin_orbit_eV": 3.42, "least_direct_gap_with_spin_orbit_eV": 3.59, "dimensions_of_bonding": 3, "is_polar": false, "nearest_neighbours_Å": {"H–O": 0.99, "P–O": 1.46, "Ta–O": 1.93, "Tl–O": 2.75}, "neighbours": {"Tl1": "8 O at 2.76 to 3.15 Å", "Tl2": "7 O at 2.75 to 3.28 Å [2 more O at 3.51 Å]", "Ta": "6 O at 1.93 to 1.98 Å [TaO₆ octahedron]", "H": "1 O at 0.99 Å, facing 1 O at 1.71 Å (O–H···O 159°)", "P1, P2, P3 and P4": "4 O at 1.46 to 1.62 Å", "O1": "1 H at 0.99 Å and 1 P at 1.53 Å", "O2 and O4": "1 P at 1.46 to 1.47 Å and 1 Tl at 2.76 to 3.05 Å (P–O–Tl 115 to 135°)", "O3, O5, O6, O7, O12 and O13": "1 P at 1.53 to 1.56 Å and 1 Ta at 1.93 to 1.98 Å (P–O–Ta 141 to 172°)", "O8": "1 P at 1.47 Å and 3 Tl (1 at 2.75, 1 at 3.15 and 1 at 3.28 Å)", "O9": "1 P at 1.47 Å and 3 Tl (1 at 3.03, 1 at 3.05 and 1 at 3.10 Å)", "O10 and O11": "2 P at 1.58 to 1.62 Å (128 to 129° apart)"}, "shortest_distances_of_other_pairs_Å": {"Tl–Tl": 3.76}, "lowest_mixture_of_other_formulas": [{"formula": "TlTaP2O6(P2O7)", "space_group": "P2_12_12_1", "share_of_atoms": 0.528, "formation_energy_eV_per_atom": -2.359, "structure_is_by_analogy": true}, {"formula": "TlTa(PO4)2", "space_group": "C2/m", "share_of_atoms": 0.333, "formation_energy_eV_per_atom": -2.475, "structure_is_from": "OQMD"}, {"formula": "HPO3", "space_group": "Pbcm", "share_of_atoms": 0.139, "formation_energy_eV_per_atom": -1.88, "structure_is_from": "our own calculations"}], "energy_above_that_mixture_meV_per_atom": -11}, "measured": ["Measured: volume 14.17 Å³/atom (diffraction)."], "notes_on_the_results": {"notes": ["DFT reaches this structure both by itself and after a learned potential has taken the relaxation's first steps. No distortion of lower symmetry was looked for, except any that an order of spins or orbitals brings, so the crystal may be unstable against one.", "Through its 8 O, Tl1 shares faces with 2 Tl, edges with 2 Tl, and corners with 8 P. Through its 7 O, Tl2 shares faces with 2 Tl, edges with 2 Tl, and corners with 7 P. Through its 6 O, Ta shares corners with 6 P. Through its 4 O, each P shares corners with 1 to 3 Tl, 0 to 3 Ta and 0 to 2 P (P–O–P 128 to 129°).", "The formation energy is relative to hcp Tl, bcc Ta, H₂ molecules, black P (measured enthalpies usually start from red P or else from white P, which lies higher) and O₂ molecules.", "The relaxed crystal is itself among the listed phases, one from the Materials Project, and the Materials Project or the COD lists a sample in its space group.", "No moments survive from a start with parallel spins.", "The band gap is indirect, from a point near k = (0.4, 0, −0.09) to Γ. The least direct gap lies at a point near k = (0.38, 0.02, 0.23). Here k is in the reciprocal axes of the conventional cell."]}, "run_times": {"relaxation_and_ground_state": ["The learned potential PET-MAD, first guess at the structure, which DFT may not use (72 atoms): 27 s on 4 vCPUs (AMD EPYC).", "Our DFT code, r²SCAN single point, 3 runs (72 atoms): from 12 s (8 k-points) to 20 s (10 k-points, spin-polarised) on 16 vCPUs (AMD EPYC), summing to 51 s.", "Our DFT code, r²SCAN relaxation, 3 runs (72 atoms): from 33 s (36 k-points, 2 steps) to 53 s (10 k-points, 12 steps) on 16 vCPUs (AMD EPYC), summing to 2.0 min.", "Our DFT code, r²SCAN single point with band energies, 3 runs (72 atoms, 10 k-points): from 28 s (bands at 27 k-points) to 49 s (bands at 47 k-points) on 16 vCPUs (AMD EPYC), summing to 1.9 min.", "Our DFT code, r²SCAN+SOC single point with band energies (72 atoms, 8 k-points, bands at 14 k-points): 82 s on 16 vCPUs (AMD EPYC).", "Together these used 1.7 vCPU-hours."]}}